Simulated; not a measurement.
{"formula": "CaMgSiO4", "space_group": "Pnma", "property": "effective masses", "method": {"name": "r²SCAN without spin–orbit coupling or phonons, as the bare bands' conductivity masses, averaged over each edge's carriers at 300 K", "program": "The DFT code and BoltzTraP2 26.3.1", "known_error": "In our tests against HSE06 with spin–orbit coupling, r²SCAN's mean masses were 8% off for the electrons of 12 semiconductors and 13% off for the holes of nine, which were mostly too light."}, "notes": ["A carrier's mass is the harmonic mean over directions.", "The distance to the next band is the least at one k-point, among the states within 0.1 eV of the edge.", "The remaining notes are on the crystal's structure and ground state.", "A crystal with this formula and space group has been made, but this one began from another, predicted structure, and needn't have the same arrangement of atoms.", "The gap in r²SCAN is typically 20 to 30% too narrow, by our tests."], "caution": "The crystal's structure or ground state is in some doubt; see the notes after the results.", "structure": {"cell": {"a": 9.054, "b": 6.77, "c": 5.167}, "sites": [["Ca", "4c", 0.1449, 0.25, 0.475], ["Mg", "4a", 0, 0, 0], ["Si", "4c", 0.3192, 0.25, 0.9676], ["O", "4c", 0.1384, 0.25, 0.9432], ["O", "4c", 0.3801, 0.25, 0.2664], ["O", "8d", 0.1188, 0.5591, 0.3132]], "relaxed_in": "r²SCAN", "starting_structure": "a calculated one from the Alexandria database"}, "values": {"electron_mass_mₑ": 0.44, "electron_masses_by_direction_mₑ": {"along a": 0.43, "along c": 0.44, "along b": 0.45}, "electron_density_of_states_mass_mₑ": 0.44, "effective_density_of_conduction_states_at_300_K_per_cm3": 7.2e+18, "conduction_bottom_at": "Γ", "distance_to_the_next_conduction_band_eV": 1.4, "hole_mass_mₑ": 3.0, "hole_masses_by_direction_mₑ": {"along a": 1.6, "along b": 3.7, "along c": 9.6}, "hole_density_of_states_mass_mₑ": 5.0, "effective_density_of_valence_states_at_300_K_per_cm3": 2.8e+20, "valence_top_at": "Γ", "distance_to_the_next_valence_band_eV": 0.0}, "ground_state": {"method": "r²SCAN", "program": "dft", "energy_above_hull_meV_per_atom": 45, "magnetic_order": "none"}, "notes_on_the_results": {"notes": ["The remaining notes are on the crystal's structure and ground state.", "The crystal lies 45 meV per atom above another structure of this formula, a measured one (COD 2101344) in space group Pnma too but with its atoms arranged differently."]}, "run_times": {"this_property": ["r²SCAN single point with band energies, 5 runs (28 atoms, 36 k-points): from 10 s (bands at 40 k-points) to 30 s (bands at 320 k-points) on 16 vCPUs (AMD EPYC), summing to 1.9 min.", "r²SCAN single point with band energies, 2 runs (28 atoms, 36 k-points): 11 s (bands at 1 k-point) and 14 s (bands at 4 k-points) on 4 vCPUs (AMD EPYC).", "BoltzTraP2, band interpolation and Boltzmann transport (28 atoms, 10 bands, 496 irreducible k-points): 16 s on 4 vCPUs (AMD EPYC).", "Together these used 33 vCPU-minutes."]}}